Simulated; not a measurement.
{"formula": "V3Zn2", "space_group": "I4/mmm", "property": "magnetic moments under pressure", "method": {"name": "r²SCAN, from cells of slightly less and more volume with the shape and atoms relaxed, at 0 K", "program": "dft", "known_error": "In our tests of r²SCAN on three strongly magnetic metals, the net moment's fall with pressure was within 12% of the measured one in two of them, but three times too small in YFe₂, and in 29 crystals whose d ln m/d ln V was 1 or more, another meta-GGA found no magnetic order in half, and typically differed by a factor of two in the rest."}, "notes": ["r²SCAN can give V, Cr or Mn moments that are too large, or that the real metal lacks, and may then make it far too soft. In one test, on ten metals in which a third or more of the atoms were of those elements and had at least 1 μB, three bulk moduli were 24 to 43% below the measured ones, and the rest within 18%.", "The remaining notes are on the crystal's structure and ground state.", "r²SCAN can give a metal moments that are too large, or that the real one lacks, and can choose the wrong order."], "caution": "The crystal's structure or ground state is in some doubt; see the notes after the results.", "values": {"log_moment_slope_with_log_volume": 4.42, "hydrostatic_bulk_modulus_GPa": 119}, "structure": {"cell": {"a": 2.559, "c": 20.95}, "sites": [["V", "2a", 0, 0, 0], ["V", "4e", 0, 0, 0.199], ["Zn", "4e", 0, 0, 0.4012]], "relaxed_in": "r²SCAN", "starting_structure": "a calculated one from the Alexandria database"}, "ground_state": {"method": "r²SCAN", "program": "dft", "energy_above_hull_meV_per_atom": 0, "magnetic_order": "antiferromagnetic"}, "notes_on_the_results": {"notes": ["With 2% less and more volume (steps of 0.02 in ln V), and the shape and atoms relaxed, in the same magnetic order, the pressure changes by +2.49 and −2.25 GPa, which is a bulk modulus of 119 GPa. Each 1% of volume changes a by 0.38% and c by 0.24%.", "The integral of the spin density's size, which is 0.83 μB per atom, changes by −9.10% when squeezed and by +8.58% when stretched, so d ln m/d ln V is 4.42.", "The remaining notes are on the crystal's structure and ground state.", "In its magnetic order, a distortion strains the crystal by up to 2.9%, which is averaged out in the structure that is given."]}, "run_times": {"this_property": ["r²SCAN relaxation in a fixed cell, 8 runs (10 atoms, 630 k-points, spin-polarised, 3 steps): 22 to 29 s each on 16 vCPUs (AMD EPYC), summing to 3.4 min."]}}